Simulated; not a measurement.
{"formula": "Co2RhIr", "space_group": "I-4m2", "property": "Mössbauer parameters", "of": {"nucleus": "193Ir"}, "method": {"name": "r²SCAN", "program": "dft", "known_error": "These runs use the DFT code's usual PAW data, as the ground state did."}, "notes": ["The hyperfine field rests on the calculated magnetic order, leaves out its orbital and dipolar parts, which can be as large, and isn't given as a value. It has hardly been tested at this nucleus, and may be several times off.", "Spin–orbit coupling is left out, which can move the gradients at and beside Ir. In our tests it moved some heavy elements' by next to nothing, and Bi's in Bi₂Se₃ by over half.", "The gradients are those of the magnetic state, whose order, uneven filling of the orbitals or slight distortion can give a site a gradient or an asymmetry that the structure's symmetry forbids.", "The remaining notes are on the crystal's structure and ground state.", "r²SCAN puts the magnetic metals Cr, Fe and Co too low in energy beside many of their compounds, so one that has been made can seem unstable, most of all where that element is among its competing phases.", "r²SCAN can give a metal moments that are too large, or that the real one lacks, and can choose the wrong order."], "structure": {"cell": {"a": 3.693, "c": 7.384}, "sites": [["Co", "2a", 0, 0, 0], ["Co", "2c", 0, 0.5, 0.25], ["Rh", "2b", 0, 0, 0.5], ["Ir", "2d", 0, 0.5, 0.75]], "relaxed_in": "r²SCAN", "starting_structure": "a calculated one from the Alexandria database"}, "values": {"sites": {"Ir": {"isomer_shift_mm_per_s": 0.82, "quadrupole_splitting_mm_per_s": -0.36, "Vzz_1e21_V_per_m2": -2.34, "asymmetry": 0, "Vzz_axis": "along c", "contact_hyperfine_field_T": null}}}, "ground_state": {"method": "r²SCAN", "program": "dft", "energy_above_hull_meV_per_atom": 81, "magnetic_order": "ferromagnetic"}, "notes_on_the_results": {"notes": ["The parameters are for atoms at rest. Velocities are for the γ ray of 73 keV. The splitting has the sign of eQVzz, for the ground level's tabulated quadrupole moment Q of +751 mb (Stone, IAEA, INDC(NDS)-0833, 2021).", "At Ir the calculation gives a contact hyperfine field of −81.3 T, counted as positive along the crystal's net spin moment.", "By Löwdin's projections in the DFT code, Ir's d orbitals hold 7.99 electrons, and dxy + dx²−y² − (dxz + dyz)/2 − dz² is +0.04, with z along the axis of Vzz. These counts move charge from anions to cations, so they compare only between sites with like neighbours, and to about 0.03 electron. A positive imbalance makes Vzz more positive, but uneven p orbitals, which aren't counted, often outweigh it.", "The isomer shift is against Ir metal, from the density at the nucleus by a straight line that is fitted to the measured shifts of 7 sites. So few sites make the known error itself unsure, and five of them are complex ions, which we calculated in salts of our own choice.", "The remaining notes are on the crystal's structure and ground state.", "Another structure of this formula, one built by analogy with a form of Mn₂RhIr, in space group Fm-3m, lies 26 meV per atom below the crystal."]}, "run_times": {"this_property": ["r²SCAN single point with electric field gradients (4 atoms, 21,296 k-points, spin-polarised): 3.4 min on 16 vCPUs (Intel Xeon).", "r²SCAN single point with electric field gradients on a coarser k-mesh as a check (4 atoms, 8,192 k-points, spin-polarised): 3.0 min on 4 vCPUs (Intel Xeon).", "r²SCAN single point (4 atoms, 4,800 k-points, spin-polarised): 5.6 min on 4 vCPUs (Intel Xeon).", "Together these used 88 vCPU-minutes."]}}